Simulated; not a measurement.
{"formula": "Sr2GaWO6", "space_group": "P2_1/c", "property": "surface energy and band edges", "of": {"face": "(1 0 -2)", "termination": "half a plane of Ga, with O at 0.93 Å beneath it as cut"}, "method": {"name": "r²SCAN+U (U = 3 eV on W) on a slab, with HSE06 for the band edges that are marked so", "program": "dft", "known_error": "Magnets with a gap are untested, and on ten faces of other crystals ionisation energies were on average 0.8 eV too low in r²SCAN and 0.4 eV off in HSE06, and up to 1.7 and 1.1 too low. No slab in those tests had a U."}, "notes": ["The slab was started in the crystal's magnetic order, and no other was tried at the face.", "The moments are sizes, for each element's outermost atoms, however deep those lie. Each is within a sphere whose radius is about 0.4 of its atom's shortest bond, so a change in that bond at the face changes the value by that alone.", "The cut leaves half of one plane on each side, and a face that ends in a whole plane can have very different values.", "The cut breaks 22.4 Sr–O (2.55 to 2.91 Å) and 11.2 Ga–O (1.94 to 2.03 Å) bonds per nm², for the two new faces together.", "The slab is bare and stoichiometric. A learned potential (PET-OMat) chose its cut and starting positions, from which r²SCAN+U relaxed it, with its middle held. A reconstruction may have been missed.", "The values leave out spin–orbit coupling.", "The remaining notes are on the crystal's structure and ground state.", "The gap in r²SCAN+U may be too narrow, but a U on Mo or W can also open a gap in a crystal that is really a metal.", "The magnetic orders were compared without spin–orbit coupling, which is strong on W, and can change which is lowest.", "r²SCAN+U can choose the wrong magnetic order, or give one to a crystal that really has none.", "A U can give moments to a compound with one d electron that really has none, as it does the metal SrVO₃, and VO₂, whose ions really pair."], "caution": "Some of these results are doubtful; see the notes after them.", "values": {"surface_energy_J_per_m2": 0.7, "ionisation_energy_eV": 3.98, "electron_affinity_eV": 2.62, "ionisation_energy_hse06_eV": 3.78, "electron_affinity_hse06_eV": 2.36, "gap_at_face_eV": 1.36, "tensile_surface_stress_averaged_over_directions_N_per_m": 0.3, "outer_atoms_move_out_from_slab_middle_A": {"Ga": 0.04}, "moment_within_spheres_of_topmost_atoms_μB": {"W": 0.0}, "their_moment_within_spheres_in_the_crystal_μB": {"W": 0.43}}, "structure": {"cell": {"a": 5.571, "b": 5.535, "c": 9.654, "beta": 125.16}, "sites": [["Sr", "4e", 0.2486, 0.0017, 0.7494], ["Ga", "2a", 0, 0, 0], ["W", "2d", 0.5, 0, 0.5], ["O", "4e", 0.2196, 0.2514, 0.4756], ["O", "4e", 0.2403, 0.7547, 0.4801], ["O", "4e", 0.2905, -0.001, 0.2475]], "relaxed_in": "r²SCAN+U (U = 3 eV on W)", "starting_structure": "a calculated one from the Alexandria database", "slab": {"atoms": 100, "thickness_A": 22.7, "surface_cell": {"a": 5.53, "b": 9.67, "gamma": 90.0}}}, "ground_state": {"method": "r²SCAN+U", "program": "dft", "energy_above_hull_meV_per_atom": 28, "magnetic_order": "ferromagnetic"}, "notes_on_the_results": {"notes": ["In HSE06 the crystal and the slab may have their open shells in different states, so its band edges are less sure.", "In the slab's middle, the orbitals that have a U started from the crystal's own filling. Near its faces they went on from a thinner slab's, which had started from that too. The free atoms were slightly shaken. Some or all of the outer W ions ended in another filling than the crystal's. The outer ions' other fillings weren't searched, and one may lie lower.", "The remaining notes are on the crystal's structure and ground state.", "The lowest calculated mixture of competing phases rests on the fitted energy of W, with which that metal's compounds are usually off by 0.1 eV for each of its atoms, and seldom by over 0.3. Alloys and other metal-rich compounds of W are left out in r²SCAN+U, and one of them might lower the mixture."]}, "run_times": {"this_property": ["The learned potential PET-OMat, first guess at the structure, which DFT may not use (20 atoms): 12 s on 4 vCPUs (AMD EPYC).", "The learned potential PET-OMat, screening and relaxations of candidate slabs, 3 runs (at most 96 atoms): from 83 s (1 face) to 8.5 min (14 faces) on 16 vCPUs, summing to 12 min.", "r²SCAN+U relaxation in a fixed cell, 9 runs (spin-polarised): from 64 s (20 atoms, 72 k-points, 7 steps) to 13 min (100 atoms, 6 k-points, cell with vacuum, 9 steps) on 16 vCPUs (Intel Xeon), summing to 40 min.", "r²SCAN+U single point, 13 runs (spin-polarised): from 13 s (20 atoms, 72 k-points) to 10 min (100 atoms, 12 k-points, cell with vacuum) on 16 vCPUs, summing to 34 min.", "r²SCAN+U single point with band energies, 3 runs (100 atoms, 12 k-points, bands at 22 k-points, spin-polarised, cell with vacuum): 8.5 to 13 min each on 16 vCPUs (Intel Xeon), summing to 31 min.", "r²SCAN+U single point with band energies (20 atoms, 36 k-points, bands at 1 k-point, spin-polarised): 23 s on 4 vCPUs (Intel Xeon).", "HSE06 single point with band energies, 2 runs (20 atoms, 36 k-points, bands at 4 k-points, spin-polarised): 72 s to 1.7 min each on 16 vCPUs (Intel Xeon).", "PBEsol+U single point, 2 runs (20 atoms, 12 k-points, spin-polarised): 8 to 9 s each on 4 vCPUs (AMD EPYC).", "PBEsol+U search for the lowest filling of the orbitals (20 atoms, 12 k-points, spin-polarised, light settings): 2.0 min on 4 vCPUs (AMD EPYC).", "HSE06 single point, 3 runs (60 atoms, 6 k-points, spin-polarised, cell with vacuum): 67 to 75 min each on 16 vCPUs (Intel Xeon), summing to 3.5 h.", "Together these used 88 vCPU-hours.", "These runs were for 3 cuts of its faces together."]}}